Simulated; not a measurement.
{"material": "amorphous Si₃₈Zr₃₆La₂₆ oxide", "nominal_atomic_percent": {"La": 9.06, "O": 65.16, "Si": 13.24, "Zr": 12.54}, "how_its_cells_were_made": "The learned potential PET-MAD-S 1.6 cooled 6 melts of about 100 atoms (starting temperature 3800 to 4400 K) at 83 to 97 K/ps, with its pressure corrected to DFT's, to 45% of their starting temperature, and then to 300 K in a few ps. VASP, in r²SCAN+rVV10 without spin, then relaxed each glass's atoms and volume at 0 K. Springs kept the hot anions from pairing. So fast a quench leaves more disorder than a real glass has, and the composition may really crystallise or unmix.", "cell": "Number 6 of 6. One cell's values scatter about the glass's.", "atoms_in_the_cell": {"La": 8, "O": 66, "Si": 14, "Zr": 13}, "structure": {"method": "A learned potential's quench, last relaxed in r²SCAN+rVV10 by our DFT code.", "cubic_cell_side_angstrom": 11.144, "positions_angstrom": {"La": [[1.15, 7.03, 0.75], [5.47, 3.13, 7.18], [6.34, 9.7, 1.83], [9.56, 3.13, 8.72], [6.27, 5.0, 3.4], [9.35, 9.65, 7.28], [1.86, 6.76, 4.33], [0.93, 10.82, 9.54]], "O": [[10.04, 7.84, 8.61], [3.56, 1.36, 5.23], [7.16, 9.77, 7.68], [2.1, 5.43, 2.36], [8.5, 5.33, 7.78], [7.91, 2.72, 7.06], [0.21, 5.33, 5.62], [5.2, 6.01, 10.34], [7.02, 0.89, 1.02], [4.46, 10.2, 6.43], [11.05, 9.68, 3.44], [6.91, 7.06, 4.98], [8.81, 5.77, 4.17], [4.66, 3.7, 4.89], [9.78, 10.12, 9.71], [8.67, 8.41, 3.38], [1.92, 8.34, 2.51], [9.3, 7.74, 5.91], [10.22, 8.68, 1.09], [4.49, 2.56, 0.45], [8.0, 1.68, 10.02], [0.55, 0.32, 5.59], [0.77, 7.53, 6.63], [1.41, 2.58, 1.12], [10.77, 2.8, 6.07], [7.48, 7.31, 9.73], [1.95, 3.49, 4.95], [8.08, 4.52, 10.61], [2.37, 9.9, 4.46], [8.96, 10.7, 2.08], [10.55, 3.84, 0.0], [6.41, 7.15, 1.55], [3.31, 2.63, 2.86], [10.77, 1.3, 10.66], [4.48, 9.15, 9.37], [4.65, 0.37, 2.73], [3.37, 3.35, 8.66], [10.99, 6.53, 2.91], [2.29, 1.07, 7.85], [10.72, 3.9, 3.63], [10.01, 6.38, 11.01], [7.66, 2.74, 4.43], [10.41, 0.85, 7.81], [4.28, 10.36, 0.5], [6.15, 3.65, 9.33], [9.09, 0.79, 5.58], [6.97, 3.27, 1.89], [9.77, 1.97, 1.69], [5.37, 9.23, 4.06], [6.36, 1.04, 6.08], [4.73, 5.21, 1.57], [9.09, 4.93, 1.88], [2.69, 1.11, 10.34], [1.79, 11.02, 2.05], [7.71, 9.66, 11.07], [5.22, 5.54, 7.73], [1.95, 9.54, 7.67], [4.01, 7.75, 0.57], [2.54, 5.16, 10.81], [4.35, 6.5, 4.13], [4.8, 1.17, 8.66], [11.09, 4.79, 8.39], [2.45, 6.96, 8.67], [7.05, 0.18, 3.71], [3.29, 7.66, 6.32], [2.07, 9.09, 10.68]], "Si": [[5.15, 6.56, 0.74], [10.56, 1.21, 6.25], [7.78, 1.8, 5.75], [3.68, 9.1, 10.81], [2.11, 7.92, 7.41], [0.37, 3.84, 5.07], [9.77, 9.34, 2.5], [1.51, 9.8, 3.07], [3.37, 2.82, 4.46], [11.0, 2.41, 0.71], [10.01, 5.31, 3.16], [8.47, 7.32, 4.61], [9.39, 4.97, 0.3], [3.27, 1.75, 8.98]], "Zr": [[2.95, 4.08, 1.31], [2.4, 10.95, 6.18], [9.07, 8.21, 10.42], [5.05, 7.77, 5.32], [5.43, 10.41, 8.16], [10.36, 6.22, 7.36], [8.83, 0.23, 11.1], [3.62, 5.4, 9.13], [6.94, 5.6, 9.0], [6.49, 2.72, 11.13], [5.25, 0.03, 4.57], [3.36, 0.94, 1.33], [7.99, 1.63, 2.68]]}}, "density": {"method": "The volume that VASP's r²SCAN+rVV10 gave after the learned potential's quench.", "known_error": "It was 4% from the measured density (root mean square) in 45 oxide glasses and dense films.", "g_per_cm3": 4.5}, "thermal_conductivity": {"method": "Calculated by the harmonic theory of Allen and Feldman, in r²SCAN+rVV10 without spin, by our plane-wave PAW DFT code. That relaxed the cell's atoms again at its volume, to 0.003 eV/Å, and found its force constants by perturbation theory, at 500 eV and Γ. They were interpolated to 4×4×4 wavevectors, with the long-ranged forces of the Born charges. A mode's diffusivity sums its couplings to the others by the heat flux, and we gave that sum's delta function a Gaussian's standard deviation of 1.2 meV, which is four spacings of the lower half of the modes. The modes have Bose–Einstein statistics, and the structure is frozen at every temperature. Anharmonicity, the long free paths of sound waves, any electrons' heat and a film's interfaces are left out.", "known_error": "It usually reads low, and it failed its check on films. For about 55 bulk oxide glasses at room temperature, it gave a median 0.8 of the measured value, and 0.65 to 1.1 for eight in ten. About a quarter of those were measured as diffusivities, which we multiplied by our own heat capacities. For 19 oxide and nitride films the median was 0.8 too, but that range was 0.5 to 1.6, and it predicted the changes between one laboratory's films no better than assuming none. In–Zn and In–Ga–Zn oxides read 0.45 to 0.75, and no oxide of Hf or Zr could be checked. Other temperatures are nearly unchecked, and the cold values can be much lower still, as Si₃N₄'s was at 100 K.", "at_300_k_w_per_m_k": 0.751, "along_x_y_and_z_at_300_k_w_per_m_k": [0.749, 0.809, 0.694], "by_temperature_w_per_m_k": {"100 K": 0.403, "150 K": 0.541, "200 K": 0.636, "250 K": 0.702, "300 K": 0.751, "400 K": 0.814, "500 K": 0.852, "600 K": 0.875}}, "dielectric_response": {"method": "Perturbation theory in r²SCAN+rVV10 by our DFT code, on a shifted 2×2×2 mesh, with the ions' part from the harmonic modes at Γ. One soft mode can dominate that part in a cell.", "known_error": "These weren't themselves checked against measurements. In 356 oxide cells both constants were a median 2% above those of a method in VASP, whose static constant erred by about 25% against measured oxides. That one was 1.6 to 1.8 times too high for five of nine films with much La or Zr, and only 0.4 to 0.6 of the four highest measured constants, those of Nb₂O₅, SrTa₂O₆, LaLuO₃ and a bismuth borate.", "electronic_dielectric_constant": 3.52, "static_dielectric_constant": 13.9, "mean_born_charges_e": {"La": 4.14, "O": -2.18, "Si": 3.47, "Zr": 4.77}}, "run_times": ["r²SCAN+rVV10 relaxation, perturbation theory with a field and Allen–Feldman sums in our DFT code (101 atoms): 522 s on 16 vCPUs (AMD EPYC)."]}